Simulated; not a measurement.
{"formula": "SmAg(C2O4)(SO4)·2H2O", "space_group": "P2_1/c", "property": "Bader charges", "method": {"name": "r²SCAN+rVV10, with Bader's analysis of the density", "program": "our DFT code", "known_error": "In our tests on ten compounds of lanthanides with 4f in the core, our DFT code's charge on the lanthanide was 0.03 to 0.08 e higher than VASP's, and no other element's differed by more."}, "notes": ["Sites are numbered by element in the order of the structure's list, and are given only where an element's atoms differ by 0.05 e or more.", "A Bader charge is not an oxidation state: in a salt it's usually smaller, and in an alloy it also counts how the atoms share the space.", "Our own script averages the atoms' charges, and gives any maximum of the density on a bond between two like atoms of a non-metal or metalloid to those atoms.", "The remaining notes are on the crystal's structure and ground state.", "Sm is calculated as trivalent, with its 4f electrons held in the core, so their moment and levels are left out. Its PAW file is pslibrary's, regenerated with an added f projector that was set by agreement with VASP.", "Sm's empty 4f level may really lie below the conduction band, and narrow the gap.", "r²SCAN+rVV10 puts Cu's and Ag's filled d levels too high, so such a compound's gap is typically 0.8 to 1.5 eV too narrow, and can close."], "structure": {"cell": {"a": 6.584, "b": 13.668, "c": 8.857, "beta": 97.08}, "sites": [["Ag", "4e", 0.2113, 0.2445, 0.2787], ["Sm", "4e", 0.2744, 0.5866, 0.7193], ["H", "4e", 0.0908, 0.0611, 0.4087], ["H", "4e", 0.1747, 0.1023, 0.0436], ["H", "4e", 0.2806, 0.0303, 0.5274], ["H", "4e", 0.4094, 0.1, 0.0939], ["C", "4e", 0.1448, 0.7362, 0.9793], ["C", "4e", 0.3752, 0.7204, 0.0242], ["S", "4e", 0.2292, 0.5336, 0.3078], ["O", "4e", 0.055, 0.703, 0.5534], ["O", "4e", 0.0643, 0.6871, 0.8676], ["O", "4e", 0.0697, 0.0337, 0.8506], ["O", "4e", 0.1371, 0.6106, 0.2075], ["O", "4e", 0.2106, 0.0187, 0.4255], ["O", "4e", 0.2764, 0.0931, 0.1324], ["O", "4e", 0.3408, 0.5759, 0.4493], ["O", "4e", 0.3796, 0.024, 0.7315], ["O", "4e", 0.4562, 0.7311, 0.6379], ["O", "4e", 0.4648, 0.6636, 0.945]], "relaxed_in": "r²SCAN+rVV10", "starting_structure": "a calculated one from the Materials Project"}, "values": {"mean_charges_e": {"Ag": 0.74, "Sm": 2.35, "H": 0.64, "C": 1.76, "S": 4.09, "O": -1.33}, "charges_of_unlike_sites_e": {"O1": -1.27, "O2": -1.25, "O3": -1.44, "O4": -1.41, "O5": -1.27, "O6": -1.24, "O7": -1.44, "O8": -1.43, "O9": -1.25, "O10": -1.26}, "mean_basin_volumes_Å3": {"Ag": 21.2, "Sm": 14.4, "H": 1.7, "C": 4.3, "S": 3.4, "O": 14.3}}, "ground_state": {"method": "r²SCAN+rVV10", "program": "our DFT code", "energy_above_hull_meV_per_atom": 39, "magnetic_order_without_4f_moments": "none"}, "run_times": {"this_property": ["Our DFT code, r²SCAN+rVV10 single point with Bader charges (76 atoms, 60 k-points): 65 s on 16 vCPUs (AMD EPYC)."]}}